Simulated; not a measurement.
{"formula": "C13H9MnNO5", "space_group": "Imma", "property": "surface energy and band edges", "of": {"face": "(0 1 1)", "terminations": ["H, with H at 0.25 Å, 2 C (out of C5H) at 1.04 Å, CH (out of C5H) at 2.10 Å, C (out of CH2) at 2.36 Å, H at 2.58 Å, C at 3.37 Å, N (out of CN) at 3.46 Å and H at 4.32 Å beneath it as cut", "2 O, with C (out of CN) at 0.37 Å, H at 0.82 Å, H at 1.07 Å, C at 1.38 Å, 2 H (out of CH2) at 1.47 Å, 4 C (out of C5H) at 1.86 Å, C3H (out of C5H) at 2.88 Å, CH2 at 3.21 Å, C at 3.31 Å, H at 3.40 Å and C at 4.19 Å beneath it as cut"]}, "method": {"name": "r²SCAN+rVV10 on a slab", "program": "dft"}, "notes": ["The cut isn't flat, but goes round some atoms.", "The cut breaks 2.6 Mn–O (2.13 Å) bonds per nm², for the two new faces together.", "The slab's two sides differ, so its energy and stress are their means, and any pair of numbers is in the order of the terminations.", "The slab is bare and stoichiometric. A learned potential (PET-OMat) chose its cut.", "The remaining notes are on the crystal's structure and ground state.", "Without a U, the gap in r²SCAN+rVV10 of a compound with moments on an open d shell can be several times too narrow.", "r²SCAN+rVV10 can choose the wrong magnetic order, or give one to a crystal that really has none."], "caution": "Some of these results are doubtful; see the notes after them.", "structure": {"cell": {"a": 7.184, "b": 19.56, "c": 9.202}, "sites": [["N", "4e", 0, 0.25, 0.5176], ["H", "4e", 0, 0.25, 0.9331], ["H", "8h", 0, 0.1455, 0.5191], ["H", "8h", 0, 0.14, 0.7937], ["H", "16j", 0.2033, 0.0605, 0.455], ["Mn", "4c", 0.25, 0.25, 0.25], ["C", "4e", 0, 0.25, 0.8157], ["C", "8h", 0, 0.0678, 0.0483], ["C", "8h", 0, 0.1413, 0.0957], ["C", "8h", 0, 0.1897, 0.5889], ["C", "8h", 0, 0.1889, 0.7385], ["C", "16j", 0.1677, 0.0335, 0.0242], ["O", "4e", 0, 0.25, 0.3736], ["O", "16j", 0.156, 0.1699, 0.1118]], "relaxed_in": "r²SCAN+rVV10", "starting_structure": "a measured one from the Crystallography Open Database", "slab": {"atoms": 174, "thickness_A": 25.0, "surface_cell": {"a": 7.18, "b": 11.39, "gamma": 71.6}}}, "values": {"mean_surface_energy_J_per_m2": null, "ionisation_energy_eV": null, "electron_affinity_eV": null}, "ground_state": {"method": "r²SCAN+rVV10", "program": "dft", "energy_above_hull_meV_per_atom": 252, "magnetic_order": "antiferromagnetic"}, "notes_on_the_results": {"notes": ["As cut, the slab seems to have an electric field inside, from a polar cut or from charge that passes between its sides, and it wasn't relaxed. Another termination of this face needn't have one. Such a field tilts a slab's levels, and makes its energy depend on its thickness. So its figures are unreliable, and none is given as a value."], "on_the_method": {"known_error": "None applies, since it gives no value."}}, "run_times": {"this_property": ["The learned potential PET-OMat, first guess at the structure, which DFT may not use (58 atoms): 18 s on 4 vCPUs (AMD EPYC).", "The learned potential PET-OMat, screening and relaxations of candidate slabs, 10 runs: from 9 s (at most 96 atoms) to 15 min (at most 200 atoms, 11 faces) on 16 vCPUs (AMD EPYC), summing to 56 min.", "r²SCAN+rVV10 single point, 23 runs (spin-polarised): from 15 s (58 atoms, 20 k-points) to 10 min (290 atoms, 6 k-points, cell with vacuum) on 16 vCPUs (AMD EPYC), summing to 76 min.", "r²SCAN+rVV10 single point, 4 runs (spin-polarised, cell with vacuum): from 8.1 min (290 atoms, 18 k-points) to 29 min (174 atoms, 64 k-points) on 32 vCPUs, summing to 66 min.", "r²SCAN+rVV10 relaxation in a fixed cell, 6 runs (spin-polarised, cell with vacuum): from 2.5 min (116 atoms, 4 k-points, 10 steps) to 20 min (174 atoms, 4 k-points, 23 steps) on 16 vCPUs (AMD EPYC), summing to 71 min.", "r²SCAN+rVV10 relaxation in a fixed cell (290 atoms, 8 k-points, spin-polarised, cell with vacuum, 21 steps): 17 min on 32 vCPUs (AMD EPYC).", "r²SCAN+rVV10 single point with band energies, 3 runs (spin-polarised): from 15 s (58 atoms, 16 k-points, bands at 1 k-point) to 19 min (290 atoms, 6 k-points, bands at 14 k-points, cell with vacuum) on 16 vCPUs (AMD EPYC), summing to 23 min.", "r²SCAN+rVV10 single point with band energies (290 atoms, 18 k-points, bands at 9 k-points, spin-polarised, cell with vacuum): 11 min on 32 vCPUs (AMD EPYC).", "HSE06 single point with band energies (58 atoms, 16 k-points, bands at 2 k-points, spin-polarised): 54 s on 32 vCPUs (AMD EPYC).", "HSE06 single point (116 atoms, 4 k-points, spin-polarised, cell with vacuum): 4.1 min on 16 vCPUs (AMD EPYC).", "HSE06 single point (174 atoms, 6 k-points, spin-polarised, cell with vacuum): 23 min on 32 vCPUs (Intel Xeon).", "Together these used 124 vCPU-hours.", "These runs were for 7 cuts of its faces together."]}}